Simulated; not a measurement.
{"material": "amorphous La₅₆Al₄₄ oxynitride with 30% N", "nominal_atomic_percent": {"Al": 19.09, "La": 24.3, "N": 16.98, "O": 39.62}, "how_its_cells_were_made": "The learned potential PET-MAD-S 1.6 cooled 6 melts of about 99 atoms (starting temperature 3500 to 4100 K) at 78 to 90 K/ps, with its pressure corrected to DFT's, to 45% of their starting temperature, and then to 300 K in a few ps. VASP, in r²SCAN+rVV10 without spin, then relaxed each glass's atoms and volume at 0 K. Springs kept the hot anions from pairing. So fast a quench leaves more disorder than a real glass has, and the composition may really crystallise or unmix.", "cell": "Number 1 of 6. One cell's values scatter about the glass's.", "atoms_in_the_cell": {"Al": 19, "La": 24, "N": 17, "O": 39}, "structure": {"method": "A learned potential's quench, last relaxed in r²SCAN+rVV10 by our DFT code.", "cubic_cell_side_angstrom": 11.39, "positions_angstrom": {"Al": [[1.6, 2.6, 7.23], [4.69, 9.16, 2.33], [5.46, 11.19, 7.92], [9.36, 5.46, 10.14], [4.03, 2.91, 8.85], [4.11, 4.77, 10.64], [8.91, 11.13, 6.03], [3.41, 1.75, 2.89], [9.91, 1.3, 8.01], [0.64, 5.85, 10.75], [8.94, 10.47, 9.74], [7.41, 9.31, 6.93], [7.19, 10.98, 1.05], [7.3, 4.03, 4.5], [0.58, 3.0, 9.82], [8.21, 1.39, 3.47], [3.41, 1.05, 6.2], [8.17, 7.57, 9.37], [10.74, 8.52, 10.89]], "La": [[5.79, 11.18, 4.6], [4.54, 6.14, 2.49], [9.9, 9.66, 3.19], [1.65, 3.89, 1.55], [10.02, 4.63, 7.12], [4.63, 0.59, 10.94], [10.6, 8.59, 7.2], [7.52, 7.15, 4.62], [4.06, 3.98, 5.2], [1.79, 10.3, 4.69], [1.35, 7.69, 1.75], [3.9, 8.43, 6.37], [7.3, 7.67, 0.83], [6.98, 2.36, 7.11], [11.25, 2.19, 4.48], [4.17, 8.49, 10.42], [2.24, 5.62, 8.11], [0.94, 5.89, 4.79], [1.26, 10.98, 8.57], [9.5, 5.03, 2.3], [6.09, 3.46, 1.14], [1.24, 0.18, 1.04], [9.28, 2.12, 11.38], [6.0, 6.1, 8.01]], "N": [[9.35, 7.29, 10.77], [0.37, 2.15, 0.04], [3.58, 2.66, 6.96], [4.29, 2.92, 10.87], [4.19, 10.89, 6.62], [6.87, 2.2, 4.46], [8.8, 9.24, 5.59], [4.4, 4.73, 8.78], [8.94, 0.86, 9.48], [9.17, 2.45, 6.83], [5.26, 5.61, 0.44], [3.55, 8.16, 1.37], [8.44, 5.92, 8.53], [11.07, 4.69, 9.65], [7.08, 11.17, 6.78], [0.91, 3.87, 6.13], [6.18, 8.06, 6.46]], "O": [[5.99, 8.03, 2.99], [3.86, 1.27, 4.51], [10.64, 9.77, 9.62], [7.73, 11.18, 2.71], [5.29, 10.22, 9.35], [1.4, 9.41, 6.9], [5.25, 1.45, 8.65], [1.61, 0.96, 6.3], [8.58, 4.42, 0.03], [6.81, 4.98, 3.06], [6.29, 4.61, 5.9], [0.08, 5.69, 1.02], [3.65, 7.48, 8.42], [0.56, 8.38, 4.0], [3.16, 6.09, 5.84], [2.13, 3.12, 8.95], [4.03, 9.73, 3.88], [0.83, 7.58, 10.52], [2.31, 5.8, 2.89], [10.3, 11.16, 7.13], [5.76, 9.95, 1.11], [1.68, 2.0, 2.91], [6.84, 1.22, 0.52], [9.35, 0.55, 4.54], [6.52, 7.61, 9.99], [2.35, 5.32, 10.83], [4.08, 3.39, 2.69], [8.31, 10.08, 0.01], [2.49, 10.76, 10.46], [9.07, 2.51, 2.45], [0.16, 1.9, 8.4], [11.36, 4.2, 3.33], [8.33, 9.15, 8.52], [11.15, 9.4, 1.02], [8.83, 4.97, 4.8], [8.89, 7.44, 2.68], [0.08, 6.58, 6.89], [0.3, 11.16, 3.31], [3.57, 0.5, 1.72]]}}, "density": {"method": "The volume that VASP's r²SCAN+rVV10 gave after the learned potential's quench.", "known_error": "It was 4% from the measured density (root mean square) in 45 oxide glasses and dense films.", "g_per_cm3": 5.29}, "thermal_conductivity": {"method": "Calculated by the harmonic theory of Allen and Feldman, in r²SCAN+rVV10 without spin, by our plane-wave PAW DFT code. That relaxed the cell's atoms again at its volume, to 0.003 eV/Å, and found its force constants by perturbation theory, at 500 eV and Γ. They were interpolated to 4×4×4 wavevectors, with the long-ranged forces of the Born charges. A mode's diffusivity sums its couplings to the others by the heat flux, and we gave that sum's delta function a Gaussian's standard deviation of 1.1 meV, which is four spacings of the lower half of the modes. The modes have Bose–Einstein statistics, and the structure is frozen at every temperature. Anharmonicity, the long free paths of sound waves, any electrons' heat and a film's interfaces are left out.", "known_error": "It usually reads low, and it failed its check on films. For about 55 bulk oxide glasses at room temperature, it gave a median 0.8 of the measured value, and 0.65 to 1.1 for eight in ten. About a quarter of those were measured as diffusivities, which we multiplied by our own heat capacities. For 19 oxide and nitride films the median was 0.8 too, but that range was 0.5 to 1.6, and it predicted the changes between one laboratory's films no better than assuming none. In–Zn and In–Ga–Zn oxides read 0.45 to 0.75, and no oxide of Hf or Zr could be checked. Other temperatures are nearly unchecked, and the cold values can be much lower still, as Si₃N₄'s was at 100 K.", "at_300_k_w_per_m_k": 0.773, "along_x_y_and_z_at_300_k_w_per_m_k": [0.731, 0.769, 0.818], "by_temperature_w_per_m_k": {"100 K": 0.386, "150 K": 0.538, "200 K": 0.646, "250 K": 0.721, "300 K": 0.773, "400 K": 0.836, "500 K": 0.871, "600 K": 0.892}}, "dielectric_response": {"method": "Perturbation theory in r²SCAN+rVV10 by our DFT code, on a shifted 2×2×2 mesh, with the ions' part from the harmonic modes at Γ. One soft mode can dominate that part in a cell.", "known_error": "These weren't themselves checked against measurements. In 356 oxide cells both constants were a median 2% above those of a method in VASP, whose static constant erred by about 25% against measured oxides. That one was 1.6 to 1.8 times too high for five of nine films with much La or Zr, and only 0.4 to 0.6 of the four highest measured constants, those of Nb₂O₅, SrTa₂O₆, LaLuO₃ and a bismuth borate.", "electronic_dielectric_constant": 4.49, "static_dielectric_constant": 21.4, "mean_born_charges_e": {"Al": 2.57, "La": 4.0, "N": -2.87, "O": -2.46}}, "run_times": ["r²SCAN+rVV10 relaxation, perturbation theory with a field and Allen–Feldman sums in our DFT code (99 atoms): 703 s on 16 vCPUs (AMD EPYC)."]}